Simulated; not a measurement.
{"formula": "C6H18N2O6P2", "space_group": "P2_1/c", "property": "refractive index and optical absorption", "method": {"name": "r²SCAN+rVV10 by independent particles, moved to HSE06's gap, without excitons, local fields, phonons or spin–orbit coupling", "program": "dft", "known_error": "In our tests on three crystals of molecules or rare-gas atoms the refractive index was 6 to 9% too high, partly because their relaxed cells are denser than the measured ones."}, "notes": ["The onsets rest on HSE06's gap, which is too narrow in such crystals, and leave out excitons, which lower a real edge and so take back much of that error, or reverse it. In our two tests, that gap lay 0.3 and 0.4 eV above the measured edge of absorption.", "The remaining notes are on the crystal's structure and ground state.", "In a crystal of molecules, the gap in r²SCAN+rVV10 was typically 35 to 45% narrower than by G₀W₀ in our tests."], "values": {"refractive_index_at_long_wavelengths": 1.59, "electronic_permittivity": 2.52, "refractive_index_at_589_nm": 1.6, "refractive_index_at_589_nm_by_polarisation": {"at 10° from a": 1.59, "along b": 1.6, "nearly perpendicular to the ab plane": 1.61}, "birefringence_at_long_wavelengths": 0.019, "birefringence_at_589_nm": 0.019, "abbe_number": 75, "onset_of_direct_absorption_at_1_per_μm_eV": 7.79, "onset_above_band_gap_eV": 0.34, "onset_of_direct_absorption_at_10_per_μm_eV": 8.21, "direct_absorption_at_589_nm_per_μm": 0, "efficiency_of_an_ideal_solar_cell_0.5_μm_thick_by_direct_absorption_percent": 0.0}, "structure": {"cell": {"a": 6.909, "b": 10.386, "c": 8.485, "beta": 115.41}, "sites": [["C", "4e", 0.0694, 0.051, 0.0624], ["C", "4e", 0.1556, 0.5581, 0.2697], ["C", "4e", 0.2258, 0.1224, 0.3659], ["H", "4e", 0.0156, 0.148, 0.0134], ["H", "4e", 0.1085, 0.558, 0.7801], ["H", "4e", 0.1317, 0.5761, 0.1357], ["H", "4e", 0.1906, 0.2222, 0.3252], ["H", "4e", 0.2367, 0.04, 0.0877], ["H", "4e", 0.2215, 0.1081, 0.4914], ["H", "4e", 0.2502, 0.0299, 0.8158], ["H", "4e", 0.382, 0.0957, 0.374], ["H", "4e", 0.4532, 0.7293, 0.7331], ["P", "4e", 0.3123, 0.6919, 0.4058], ["O", "4e", 0.1684, 0.6922, 0.8735], ["O", "4e", 0.418, 0.6435, 0.5914], ["O", "4e", 0.4902, 0.7101, 0.3402], ["N", "4e", 0.0619, 0.0378, 0.2348]], "relaxed_in": "r²SCAN+rVV10", "starting_structure": "a measured one from the Crystallography Open Database"}, "ground_state": {"method": "r²SCAN+rVV10", "program": "dft", "energy_above_hull_meV_per_atom": 126, "magnetic_order": "none"}, "notes_on_the_results": {"notes": ["Every transition is moved up by 1.21 eV, which makes the least direct gap 7.47 eV, as in HSE06. The band gap in HSE06 is 7.45 eV, and without phonons nothing is absorbed between the two.", "The transition across r²SCAN+rVV10's least direct gap, at Γ, is weak: its Kane energy 2|p|²/m is 0.02 eV, as a mean over polarisations. The first transition at that point whose mean Kane energy is 1 eV or more lies 1.04 eV higher.", "Direct absorption that is under 1 per μm, but can still matter in a thick piece, begins at the least direct gap of 7.47 eV.", "Some polarisation reaches 1 per μm at 7.71 eV, and at 7.94 eV all of them do, a spread of 0.23 eV. The first polarisation lies along b and the last at 4° from a, 90° apart.", "The remaining notes are on the crystal's structure and ground state.", "Another structure of this formula, a measured one (COD 2103560) in space group P2_1/c too, made of separate C₂H₆P₂O₆ and C₄H₁₂N₂ groups, lies 37 meV per atom below the crystal."]}, "run_times": {"this_property": ["HSE06 single point with band energies (68 atoms, 12 k-points, bands at 7 k-points): 50 s on 16 vCPUs (Intel Xeon).", "r²SCAN+rVV10 single point with independent-particle optics (68 atoms, 40 k-points, 252 bands, k·p interpolation between the k-points): 46 s on 16 vCPUs (AMD EPYC).", "r²SCAN+rVV10 single point with independent-particle optics (68 atoms, 40 k-points, 1 k-point for the optics, 109 empty bands): 50 s on 16 vCPUs (Intel Xeon).", "Together these used 39 vCPU-minutes."]}}